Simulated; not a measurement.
{"formula": "Sr2CaBN3", "space_group": "P4/mmm", "property": "large polarons", "method": {"name": "r²SCAN, by Fröhlich's model and Feynman's solution of it, from the band masses, the Born charges and the vibrations at Γ", "program": "dft", "known_error": "In our tests on six simple semiconductors and halides, the electrons' coupling lay within 20% of the value that follows from measurements in five (listed by Devreese, arXiv:cond-mat/0004497) and was half of it in CuCl (whose measured phonon we took from memory), and holes, edges of d or f bands and compounds of Pb, Bi or Po weren't tested."}, "notes": ["Masses are in electron masses, at the polar phonons' energy from each band edge, and α is the Fröhlich coupling. The model leaves out short-range forces, which can trap a carrier whatever its α.", "The remaining notes are on the crystal's structure and ground state.", "The gap in r²SCAN is typically 20 to 30% too narrow, by our tests."], "caution": "Some of these results are doubtful; see the notes after them.", "structure": {"cell": {"a": 3.716, "c": 8.379}, "sites": [["Sr", "2g", 0, 0, 0.2849], ["Ca", "1c", 0.5, 0.5, 0], ["B", "1d", 0.5, 0.5, 0.5], ["N", "1a", 0, 0, 0], ["N", "2h", 0.5, 0.5, 0.3392]], "relaxed_in": "r²SCAN", "starting_structure": "a calculated one, made by putting other elements into a structure from the Materials Project or the Crystallography Open Database and relaxing it with the learned potential PET-OMat"}, "values": {"electron_frohlich_coupling": 2.14, "electron_polaron_binding_meV": 88, "electron_polaron_mass_m_e": 0.52, "hole_frohlich_coupling": 3.69, "hole_polaron_binding_meV": 152, "hole_polaron_mass_m_e": null, "mean_longitudinal_polar_phonon_meV": 40}, "ground_state": {"method": "r²SCAN", "program": "dft", "energy_above_hull_meV_per_atom": 18, "magnetic_order": "none"}, "notes_on_the_results": {"notes": ["ε∞ is 5.04 and ε₀ is too large to be sure of, and 1/ε∞ − 1/ε₀, as a mean over directions, is 0.188. The longitudinal polar modes that screen most lie between 21 and 72 meV. One mean stands for them only roughly.", "Electrons, at Γ: the conductivity mass is 0.34, and α uses ⟨√m⟩² = 0.35. Summed over the polar modes, α is 2.14, and with a mean phonon of 40 meV the length √(ħ/2mω) is 16.6 Å. The polaron is bound by 88.2 meV, and its mass is 0.52.", "Holes, at Z: the conductivity mass is 0.84, and α uses ⟨√m⟩² = 1.2, over 2 bands. Summed over the polar modes, α is 3.69, and with a mean phonon of 39 meV the length √(ħ/2mω) is 9.1 Å. The polaron is bound by 152 meV, and its mass is 3.2. With the band's anisotropy, the coupling adds to the polaron's mass, to first order, as α = 5.20 would in a round band. The bands' mixing, which is left out, would make the polaron heavier. By direction and band, the masses run from about 0.29 to 45 or more, so one mass stands for them only roughly. The band is no ellipsoid, and by a rough estimate its warping could change the polaron's mass by over a fifth. So the polaron's mass counts as no value. At Γ the valence bands are within 0.02 eV of this edge, which a parabola with that conductivity mass wouldn't be, so the holes' values are rough.", "Each band within 0.12 eV of an edge is calculated out to 0.4 Å⁻¹ from it, and interpolated smoothly between the calculated directions. The conductivity mass is from the carriers' mean squared speed in those bands, by Boltzmann's weights. Their kT is set to two fifths of the phonons' energy, so that a parabolic band's current would be carried at that energy.", "For the coupling and the range of masses, a band is taken as a parabola in each direction, which understates α and the polaron's mass where it flattens further out. Where it doesn't reach the phonons' energy, the parabola is fitted where it comes nearest to that, and is rough. In the coupling, a split-off band counts by its Boltzmann factor at 300 K, or is left out if it's over 0.04 eV away and flat in some direction. A polaron's mass is the conductivity mass times the factor that Feynman's whole solution gives for the ellipsoid that best fits its band.", "With so narrow a calculated gap, ε∞ and a light band's mass can be far off, and the polarons' values with them."]}, "run_times": {"this_property": ["r²SCAN DFPT Γ-point phonons, permittivity and Born charges with their ground state (7 atoms, 196 k-points, further k-points of its own for the field's response): 16 s on 16 vCPUs (AMD EPYC).", "r²SCAN DFPT Γ-point phonons with their ground state (7 atoms, 768 k-points): 27 s on 16 vCPUs (AMD EPYC).", "r²SCAN single point with band energies, 2 runs (7 atoms, 72 k-points, bands at 49 k-points): 10 to 16 s each on 4 vCPUs (Intel Xeon).", "r²SCAN single point with band energies (7 atoms, 72 k-points, bands at 169 k-points): 13 s on 4 vCPUs (Intel Xeon).", "Together these used 14 vCPU-minutes."]}}